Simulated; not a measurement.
{"formula": "Li2AgPuCl6", "space_group": "R3", "property": "effective masses", "method": {"name": "r²SCAN without spin–orbit coupling or phonons, as the bare bands' conductivity masses, averaged over each edge's carriers at 300 K", "program": "The DFT code and BoltzTraP2 26.3.1"}, "notes": ["A carrier's mass is the harmonic mean over directions.", "The distance to the next band is the least at one k-point, among the states within 0.1 eV of the edge.", "The masses are averaged over magnetic domains.", "A density-of-states mass is that of one band with both spins which would hold as many carriers.", "The moments are held in their order, which a real crystal may have lost at 300 K. Another order, even of nearly the same energy, can halve or double a heavy mass.", "Values are capped at 50 mₑ. A heavier mass is only rough, and the interpolation's noise can make it far too light.", "In reality an actinide's 5f bands are much changed by spin–orbit coupling and by correlation, which are left out, so the figures for any edge that is made of them are only a rough guide.", "Coordinates of k are in the reciprocal axes of the conventional cell.", "The remaining notes are on the crystal's structure and ground state.", "A partly filled 5f shell has several states in r²SCAN, and a calculation can end in one that is up to 0.1 eV per atom above the lowest, with another gap and another ranking of the magnetic orders.", "r²SCAN puts the filled 5f levels of plutonium too high and the empty ones too low, so the real gap may be much wider than r²SCAN's, as it was by 1.5 to 2 eV in our tests of three dioxides.", "With spin–orbit coupling a gap in r²SCAN is usually too narrow, so it needn't be nearer the real one than the gap without.", "r²SCAN can choose the wrong magnetic order, or give one to a crystal that really has none."], "caution": "Some of these results are doubtful; see the notes after them.", "structure": {"cell": {"a": 6.676, "c": 18.097}, "sites": [["Li", "3a", 0, 0, 0], ["Li", "3a", 0, 0, 0.4919], ["Ag", "3a", 0, 0, 0.2057], ["Pu", "3a", 0, 0, 0.693], ["Cl", "9b", 0.0078, 0.6331, 0.26], ["Cl", "9b", 0.011, 0.3703, 0.76]], "relaxed_in": "r²SCAN", "starting_structure": "a calculated one from the Alexandria database"}, "values": {"electron_mass_mₑ": "over 50", "electron_masses_by_direction_mₑ": {"in the ab plane": "over 50", "along c": "over 50"}, "electron_density_of_states_mass_mₑ": 25, "effective_density_of_conduction_states_at_300_K_per_cm3": 3e+21, "conduction_bottom_at": "near k = (0.22, 0.16, 0.12)", "distance_to_the_next_conduction_band_of_its_spin_eV": 0.0, "distance_to_the_conduction_bottom_of_the_other_spin_eV": 1.65, "hole_mass_mₑ": "over 50", "hole_masses_by_direction_mₑ": {"in the ab plane": "over 50", "along c": "over 50"}, "hole_density_of_states_mass_mₑ": 26, "effective_density_of_valence_states_at_300_K_per_cm3": 3.3e+21, "valence_top_at": "zone-boundary point k = (0, 0.5, 1)", "distance_to_the_next_valence_band_of_its_spin_eV": 0.19, "distance_to_the_valence_top_of_the_other_spin_eV": 1.24}, "ground_state": {"method": "r²SCAN", "program": "dft", "energy_above_hull_meV_per_atom": 32, "magnetic_order": "ferromagnetic", "kind_of_order_is_decided_in_this_method": false}, "notes_on_the_results": {"notes": ["The conduction band comes within 0.02 eV of its bottom at the zone-boundary point k = (0, 0.5, 1) too.", "Electrons, whose edge lies at a point near k = (0.22, 0.16, 0.12): 120 mₑ in the ab plane and 260 along c, with a harmonic mean of 150. Their band comes within 0.02 eV of that edge at the zone-boundary point k = (0, 0.5, 1), where the gap counts as direct. Their density-of-states mass, that of one band with both spins which would hold as many carriers as all their valleys do, is 24.5 mₑ. At the edge's own wavevector, the next band of its spin lies 0.05 eV higher. Among the states within 0.1 eV of the edge, that vertical distance falls to zero. The other spin's edge lies about 1.65 eV higher.", "Holes, whose edge lies at the zone-boundary point k = (0, 0.5, 1): 830 mₑ in the ab plane and 3300 along c, with a harmonic mean of 1100. Their density-of-states mass, that of one band with both spins which would hold as many carriers as all their valleys do, is 25.7 mₑ. At the edge's own wavevector, the next band of its spin lies 0.22 eV lower. Among the states within 0.1 eV of the edge, that vertical distance falls to about 0.19 eV. The other spin's edge lies about 1.24 eV lower.", "HSE06 puts the conduction bottom near k = (0.33, 0, 0.33), so the electrons' masses may differ from these.", "HSE06 puts the valence top at zone-boundary point k = (0, 0, 1.5), so the holes' masses may differ from these.", "The gap of these bands, 1.12 eV, is well under HSE06's, 3.62, so their edges may be other states than the real ones, or have other shapes.", "A check of the slopes at some points suggests that the interpolation makes the electrons about 11% too heavy.", "The remaining notes are on the crystal's structure and ground state.", "The ground state's moments on plutonium are the spins alone, without the orbital moments that spin–orbit coupling brings. The real moments on plutonium, and their order, may be quite different, or they may vanish.", "The magnetic order is undecided, since the lowest states are too close to rank with confidence.", "A distortion to a lower symmetry strains the crystal by up to 0.3% and shifts atoms by up to 0.05 Å, which is averaged out in the structure that is given."], "on_the_method": {"known_error": "We have no test on magnets or on bands as narrow as its electrons' and holes', whose masses depend strongly on the functional, and whose real carriers often hop as small polarons."}}, "run_times": {"this_property": ["r²SCAN single point with band energies, 5 runs (10 atoms, 210 k-points, spin-polarised): from 4.3 min (bands at 1 k-point) to 5.0 min (bands at 112 k-points) on 16 vCPUs (Intel Xeon), summing to 23 min.", "BoltzTraP2, band interpolation and Boltzmann transport (10 atoms, 5 bands, 112 irreducible k-points): 6 s on 4 vCPUs (Intel Xeon).", "Together these used 6.2 vCPU-hours."]}}